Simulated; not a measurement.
{"formula": "Na2ThSnTe4", "space_group": "P2/m", "property": "effective masses", "method": {"name": "r²SCAN+rVV10 without spin–orbit coupling or phonons, as the bare bands' conductivity masses, averaged over each edge's carriers at 300 K", "program": "The DFT code and BoltzTraP2 26.3.1", "known_error": "We have no test on the bands of thorium, whose masses depend strongly on the functional."}, "notes": ["A carrier's mass is the harmonic mean over directions.", "The distance to the next band is the least at one k-point, among the states within 0.1 eV of the edge.", "In reality an actinide's 5f bands are much changed by spin–orbit coupling and by correlation, which are left out, so the figures for any edge that is made of them are only a rough guide.", "Coordinates of k are in the reciprocal axes of the conventional cell.", "The remaining notes are on the crystal's structure and ground state.", "Without spin–orbit coupling, a narrow gap in r²SCAN+rVV10 of a compound of Sb, Te, Hg or Tl can be too wide as well as too narrow."], "caution": "Some of these results are doubtful; see the notes after them.", "structure": {"cell": {"a": 7.737, "b": 4.533, "c": 7.918, "beta": 109.13}, "sites": [["Na", "1a", 0, 0, 0], ["Na", "1f", 0, 0.5, 0.5], ["Th", "1e", 0.5, 0.5, 0], ["Sn", "1g", 0.5, 0, 0.5], ["Te", "2m", 0.2604, 0, 0.7558], ["Te", "2n", 0.2614, 0.5, 0.2478]], "relaxed_in": "r²SCAN+rVV10", "starting_structure": "a calculated one from the Alexandria database"}, "values": {"electron_mass_mₑ": 0.78, "electron_masses_by_direction_mₑ": {"along b": 0.5, "along [101]": 0.59, "along [10−1]": 8.7}, "electron_density_of_states_mass_mₑ": 1.2, "effective_density_of_conduction_states_at_300_K_per_cm3": 3.1e+19, "conduction_bottom_at": "Γ", "distance_to_the_next_conduction_band_eV": 0.6, "hole_mass_mₑ": 0.67, "hole_masses_by_direction_mₑ": {"at 4° from the normal to the ab plane": 0.38, "along b": 0.76, "at 4° from a": 2.0}, "hole_density_of_states_mass_mₑ": 2.1, "effective_density_of_valence_states_at_300_K_per_cm3": 7.6e+19, "valence_top_at": "near k = (0, 0.08, 0.5)", "distance_to_the_next_valence_band_eV": 0.8}, "ground_state": {"method": "r²SCAN+rVV10", "program": "dft", "energy_above_hull_meV_per_atom": 18, "magnetic_order": "none"}, "notes_on_the_results": {"notes": ["HSE06 puts the valence top at zone-boundary point k = (0, 0.5, 0), so the holes' masses may differ from these."]}, "run_times": {"this_property": ["r²SCAN+rVV10 single point with band energies, 6 runs (8 atoms, 100 k-points): from 9 s (bands at 53 k-points) to 15 s (bands at 283 k-points) on 16 vCPUs (Intel Xeon), summing to 71 s.", "r²SCAN+rVV10 single point with band energies (8 atoms, 100 k-points, bands at 1 k-point): 8 s on 4 vCPUs (AMD EPYC).", "BoltzTraP2, band interpolation and Boltzmann transport (8 atoms, 2 bands, 639 irreducible k-points): 23 s on 4 vCPUs (AMD EPYC).", "Together these used 21 vCPU-minutes."]}}